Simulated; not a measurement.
{"formula": "Tb2Pd2In", "space_group": "P4/mbm", "property": "electron–phonon coupling and superconductivity", "method": {"name": "Harmonic phonons and their coupling to the electrons by linear response in r²SCAN, without spin–orbit coupling, and then the isotropic Eliashberg equations, with an assumed μ* of 0.13, the conventional value (arXiv:cond-mat/9604124), which we take at the phonons' root mean square energy", "program": "our DFT code", "known_error": "In our tests on 39 superconductors it gave 0.3 to 5.5 times the measured transition temperature, and typically 1.3 times, on 20 its λ was typically 1.5 times the value inferred from experiment, and a few metals that hardly superconduct, or don't, got transitions of up to 12 K, but no crystal in those tests has 4f moments."}, "notes": ["The mesh of phonons stands for a supercell 13 Å wide. The electrons' smearing of 0.4 eV, with which the phonons were calculated, can hide a weak charge-density wave. For the sums over the Fermi surface, the phonons and their coupling were interpolated onto a much denser mesh.", "Spin fluctuations are left out, and if they are strong here they would lower the transition, or remove it. The 4f moments of Tb, which would break the pairs and could remove any transition, are left out.", "A transition temperature of zero means that none was found down to 0.1 K.", "Our own script gets the gap at 0 K, which is Δ and not 2Δ, from the isotropic transition by Mitrović's fit, the coherence length from that gap, and the penetration depth from λ and the plasma energy, as means over directions for a crystal without defects.", "The remaining notes are on the crystal's structure and ground state.", "Tb is calculated as trivalent, with its 4f electrons held in the core, so their moment and levels are left out. Its PAW file is pslibrary's, regenerated with an added f projector that was set by agreement with VASP."], "caution": "Some of these results are doubtful; see the notes after them.", "values": {"electron_phonon_coupling_lambda": 0.4, "lambda_by_the_element_that_moves": {"Tb": 0.17, "Pd": 0.14, "In": 0.09}, "three_lowest_branches_share_of_lambda_percent": 21, "most_strongly_coupled_share_of_the_zone_that_gives_half_of_lambda_percent": 40, "superconducting_temperature_without_4f_moments_K": 0.18, "superconducting_temperature_at_other_mu_star_without_4f_moments_K": {"0.10": 0.43, "0.16": 0}, "superconducting_temperature_anisotropic_without_4f_moments_K": 0.27, "superconducting_temperature_by_mcmillans_formula_without_4f_moments_K": 0.21, "superconducting_temperature_by_allen_and_dynes_formula_without_4f_moments_K": 0.21, "superconducting_gap_without_4f_moments_meV": 0.028, "london_penetration_depth_without_4f_moments_nm": 62, "coherence_length_without_4f_moments_nm": 2700, "sommerfeld_coefficient_with_phonon_enhancement_mJ_per_K2_per_mol_of_formula_units": 8.1, "states_of_both_spins_at_fermi_level_per_eV_per_atom": 0.49, "plasma_energy_eV": 3.8, "root_mean_square_fermi_speed_1e6_m_per_s": 0.49, "coupling_weighted_logarithmic_mean_phonon_energy_meV": 9.4, "coupling_weighted_root_mean_square_phonon_energy_meV": 11, "lambda_times_mean_square_phonon_energy_meV2": 47, "phonon_energy_below_which_half_of_lambda_lies_meV": 9.8, "highest_phonon_energy_meV": 20}, "structure": {"cell": {"a": 7.705, "c": 3.702}, "sites": [["Tb", "4g", 0.1743, 0.6743, 0], ["Pd", "4h", 0.3723, 0.8723, 0.5], ["In", "2b", 0, 0, 0.5]], "relaxed_in": "r²SCAN", "starting_structure": "a calculated one from the Materials Project"}, "ground_state": {"method": "r²SCAN", "program": "our DFT code", "energy_above_hull_meV_per_atom": 0, "magnetic_order_without_4f_moments": "none"}, "notes_on_the_results": {"notes": ["The anisotropic transition temperature is from equations that let the gap vary over the Fermi surface, and follow the density of states away from the Fermi level. At a quarter of that temperature, the middle 90% of the states at the Fermi level have gaps of 0.023 to 0.060 meV, a spread of 108% of their mean. With a transition under 1 K, that spread is unsure, and isn't among the values.", "With an eighth of the points on the mesh for the Fermi surface, λ comes out within 1%, and the transition within 0.1 K. The full mesh's density of states is within 3% of the converged one. The phonons' own mesh wasn't refined. At q = (0.5, 0, 0) and q = (0.5, 0, 0.5) in the reciprocal axes of the cell that is given, where a distortion would double the primitive cell, the phonons are merely interpolated, so an instability there could be missed.", "The remaining notes are on the crystal's structure and ground state.", "Learned potentials relaxed some other structures of this formula and put them higher, and DFT didn't calculate them, so one may still be lower."]}, "run_times": {"this_property": ["Our DFT code, r²SCAN single point, 2 runs (10 atoms): 6 s (54 k-points) and 18 s (400 k-points) on 4 vCPUs (AMD EPYC).", "Our DFT code, r²SCAN relaxation (10 atoms, 180 k-points, 4 steps): 7 s on 16 vCPUs (AMD EPYC).", "Our DFT code, r²SCAN DFPT electron–phonon coupling with its ground state, Boltzmann resistivity and Eliashberg equations (10 atoms, 216 k-points, 8-point q-mesh, 4,096-point fine k- and q-mesh): 47 min on 60 vCPUs (Intel Xeon).", "Together these used 47 vCPU-hours."]}}